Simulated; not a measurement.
{"property": "capture of carriers at a defect's level", "host": "Hf₀.₅Zr₀.₅O₂ in hafnia's polar orthorhombic form, with Hf and Zr in alternate (001) planes", "formula": "HfZrO4", "space_group": "Pc", "defect": "Sr on a site of Hf next to a vacancy of O", "symbol": "Sr_Hf–v_O", "level": "(+2/+1)", "lies_on": "site 2 of O's 4 kinds (2 Hf and 1 Zr at a mean 2.11 Å in the crystal)", "series": ["Capture at the levels of Sr_Hf–v_O in Hf₀.₅Zr₀.₅O₂ in hafnia's polar orthorhombic form, with Hf and Zr in alternate (001) planes", "Capture at the (+2/+1) level of Sr_Hf in Hf₀.₅Zr₀.₅O₂ in hafnia's polar orthorhombic form, with Hf and Zr in alternate (001) planes, alone and with a neighbouring defect", "Capture at the (+2/+1) level of v_O in Hf₀.₅Zr₀.₅O₂ in hafnia's polar orthorhombic form, with Hf and Zr in alternate (001) planes, alone and with a neighbouring defect"], "method": "Every value is calculated by DFT, and not measured, in our plane-wave PAW DFT code. Each is under its method's name: the screened hybrid HSE06; DD-r²SCAN, which is r²SCAN with a share of 1/ε∞ = 0.205 of unscreened exact exchange; the middle-range hybrid HISS; or plain r²SCAN, whose gap is too narrow. The cell has 144 sites, on r²SCAN's lattice, with one mean-value k-point and smooth cutoffs centred on 510 eV (HSE06 and HISS) and 540 eV (DD-r²SCAN and r²SCAN). Each charge's start came from a search of many sites, shapes and spins in r²SCAN and HSE06, on an earlier build. HSE06 relaxed those starts. To find two states that a downhill path joins, one charge's structure is then given the other charge and relaxed. Each method relaxed both states at those spins, and followed each along the line through the minima, with closed shells kept unpolarised. Lower electronic states were searched for at both minima's structures, and not at the other points. The points take a looser SCF tolerance than the default, which moved a test's energy by under 0.2 meV. Where the carrier leaves its orbital on the defect, the difference of the two curves is extended as a straight line. Levels have Kumagai and Oba's correction (Phys. Rev. B 89, 195205), and count from that method's own band edges. The ions beyond the cell are added, as a second vibration that a point charge displaces, to the relaxation energies, Huang–Rhys factors, light, barriers and cross-sections. Cross-sections follow Alkauskas, Yan and Van de Walle (Phys. Rev. B 90, 075202), on each method's anharmonic curves. All take HSE06's electron–phonon coupling with the bands within 26 meV of the edge, uncorrected for the cell's charge, and a point charge's Sommerfeld factor at HSE06's harmonic mean mass. That analysis is by our own code. There is no spin–orbit coupling, dispersion term, vibrational entropy or narrowing of the gap by vibrations.", "lab_check": {"result": "This kind missed most of the marks that were set before it was compared with measurements. Only its levels passed. The figures are HSE06's, mostly for Si, Ge and GaN, and no gate oxide or silicon nitride was checked.", "levels": "Passed in HSE06 and DD-r²SCAN, and missed in the other two. 55 of 57 were found, and missed by 0.13 eV on average (10% of the gap), and by up to 0.67. DD-r²SCAN's missed by 0.13, HISS's by 0.18 and r²SCAN's by 0.28. Differences within a host missed by 0.14 eV, which is 90% of their mean size, though those over 0.2 eV had the right sign in 93% of pairs. The only three in oxides (Ga₂O₃ and ZnO) were all about 0.4 eV too shallow (34 to 71% of their depth). HSE06's gaps of GaN and AlN are 8% too narrow, and the other hybrids' 5 to 16% too wide. Oxides' gaps may be further off.", "relaxation_energies": "Missed. 20 were too large by 0.17 eV on average (53% of the measured mean), as an offset and not a factor, and the other hybrids' were larger still. In GaN about 0.07 eV of that comes from how the measured ones are defined. Changes within a host were good to 28%, and those over 0.1 eV had the right sign in 96% of pairs. Ten phonon energies were 37% too low, largely as they leave out the ions beyond the cell.", "light": "Missed. All 16 energies were too low, by 0.45 eV on average (17%; DD-r²SCAN's missed by 12% and HISS's by 11%) and by up to 1.3 in ZnO, though changes over 0.2 eV within a host all had the right sign. Ten widths in GaN were within 11% on average, but their order was unreliable.", "cross_sections": "Missed badly. 30 of 44 got a value. The 16 that release under three times their relaxation energy were off by a median factor of 10, and by up to 10⁵. The other 14 were off by a median factor of about 6,000, and by up to 10¹⁰ or more, nearly all too low, as were all 7 at attractive centres.", "barriers": "Missed. The cross-sections' own had a value for only 11, which missed by 0.02 eV on average, or as much as their size. Of the 16 classical barriers on the curves, 8 were under 0.1 eV, and the rest were 0.12 to 2.3 eV. So a high barrier or a small cross-section here doesn't show that the real capture is slow."}, "known_error": "A random sample, of 69 levels of 25 defects, was repeated in HSE06 in a cell about twice as large, at one k-point. In gaps over 2 eV the levels moved by 0.3% of the gap on average, the relaxation energies by 1.5% of their mean and the barriers by 5% of theirs. In narrower gaps those were 1.3%, 7% and 27%, the last mostly in a few cases. Cross-sections typically moved under twofold, but at worst by over 10⁵ (in Ge). By the later, fuller set of those repeats, about one in nine distances between the minima, and one in seven Huang–Rhys factors, moved by 10% or more. Searching 26 crossings in all coordinates changed their barriers by about 20% of their mean, and lowered 5 by over 0.1 eV. In a small cell, VASP's HSE06 repeated 172 sums of the two relaxation energies to 0.3% of their mean in the wider gaps, and to 0.5% in the narrower. In one more it ended in another electronic state, and was 55% higher. A barrier that rests on an extended curve is rough. Searching 61 defects again, with three times the random moves, found a lower state at 7 of their 183 stable charges (4%).", "definitions": "Q is the mass-weighted distance along the straight line from the higher charge's minimum (x = 0) to the lower's (x = 1). A charge's relaxation energy is its energy at the other's structure above its own minimum. Its phonon energy is from the cell's curvature along Q about that minimum, and its Huang–Rhys factor counts the phonons in its relaxation. A barrier on the curves is the least classical energy at which the two states meet, with the carrier at its band's edge. Tunnelling or a crossing off the line can make a real activation energy far lower, and a repulsive centre's field adds to it. Marcus's is (released − λ)²/4λ, for the mean relaxation energy λ, where the two are within twofold. A capture is inverted if it releases more than the final charge's relaxation energy. Light's energies are vertical ones, between the level and that band's edge. They're given where they lie in the gap and both charges keep the carrier on the defect, and don't show that it glows. A width is at half height, for a Gaussian. It takes one vibration along the line for all those in the cell, and so is narrower than they would give wherever soft and stiff ones both take part. A cross-section is for direct capture by many phonons alone, into one final structure, and is the coefficient over √(3kT/m), with the density-of-states mass. It leaves out capture through excited or hydrogen-like states, other vibrations, Auger capture and light, so a real one can be far larger. The carrier is taken to be in its band, though many oxides trap holes by themselves. A host's atom between the sites, with an empty site beside it, has sometimes just swung aside by about 1 Å, with its bonds whole. A small v is a vacancy.", "notes_with_values_in_HSE06_unless_they_name_another_method": ["In this host HSE06 traps a hole with no defect, about 0.35 eV from its band's edge. So a defect binds one only by as much as its level is deeper than that.", "Some of these results are doubtful; see the notes after them."], "band_gap_eV": {"HSE06": 5.62, "DD-r²SCAN": 6.33, "HISS": 6.49, "r²SCAN": 4.47}, "level_above_valence_band_eV": {"HSE06": 1.26, "DD-r²SCAN": 1.43, "HISS": 1.86, "r²SCAN": 0.2}, "distance_between_the_minima_u½Å": {"HSE06": 3.48, "DD-r²SCAN": 3.46, "HISS": 3.5, "r²SCAN": 3.66}, "longest_move_of_an_atom_Å": {"HSE06": 0.53, "DD-r²SCAN": 0.52, "HISS": 0.54, "r²SCAN": 0.55}, "part_of_each_relaxation_energy_from_ions_beyond_the_cell_eV": 0.29, "states": [{"charge": 2, "net_spin_μB": 0, "structure_in_HSE06": "One O lies between the sites, with 1 O at 1.45 Å, 2 Zr at 2.13 to 2.19 Å and 1 Hf at 2.58 Å. One Sr lies on a 7-fold site of Hf, with 6 O at 2.30 to 2.65 Å. A 3-fold site of O is empty, 4.06 Å from the O and 1.82 Å from the Sr. A 3-fold site of O is empty, 1.15 Å from the O and 2.11 Å from the Sr. The two empty sites are 2.97 Å apart. Those two atoms are 3.22 Å apart.", "relaxation_is_a_rough_one_from_an_extended_curve_in": "HSE06 and DD-r²SCAN", "relaxation_energy_eV": {"HSE06": 2.59, "DD-r²SCAN": 2.62, "HISS": 3.11, "r²SCAN": 1.19}, "phonon_energy_meV": {"HSE06": 78, "DD-r²SCAN": 77, "HISS": 83, "r²SCAN": 70}, "Huang_Rhys_factor": {"HSE06": 33.0, "DD-r²SCAN": 34.0, "HISS": 38.0, "r²SCAN": 16.0}}, {"charge": 1, "net_spin_μB": 1, "structure_in_HSE06": "One Sr lies on a 7-fold site of Hf, with 7 O at 2.30 to 2.71 Å. A 3-fold site of O is empty, 1.84 Å from the Sr. Of the host's other atoms, these have drawn together: O–Hf from 3.44 to 2.84 Å.", "relaxation_energy_eV": {"HSE06": 3.91, "DD-r²SCAN": 4.09, "HISS": 4.08, "r²SCAN": 3.72}, "phonon_energy_meV": {"HSE06": 39, "DD-r²SCAN": 40, "HISS": 40, "r²SCAN": 33}, "Huang_Rhys_factor": {"HSE06": 97.0, "DD-r²SCAN": 99.0, "HISS": 98.0, "r²SCAN": 110.0}}], "electron_capture": {"reaction": "Sr_Hf–v_O(+2) + e⁻ → Sr_Hf–v_O(+1)", "centre": "attractive", "energy_released_eV": {"HSE06": 4.36, "DD-r²SCAN": 4.9, "HISS": 4.64, "r²SCAN": 4.27}, "barrier_rests_on_an_extended_curve_in": "HSE06, DD-r²SCAN, HISS and r²SCAN", "barrier_on_the_curves_eV": {"HSE06": 0.01, "DD-r²SCAN": "0.0 to 0.2, by where the extension begins", "HISS": 0.0, "r²SCAN": 0.04}, "Marcus's_barrier_eV": {"HSE06": 0.09, "DD-r²SCAN": 0.18, "HISS": 0.08}, "emitted_light_eV": {"HSE06": 0.45, "DD-r²SCAN": 0.81, "HISS": 0.55, "r²SCAN": 0.55}, "no_cross_section": "No usable electron–phonon coupling was obtained."}, "hole_capture": {"reaction": "Sr_Hf–v_O(+1) + h⁺ → Sr_Hf–v_O(+2)", "centre": "repulsive", "energy_released_eV": {"HSE06": 1.26, "DD-r²SCAN": 1.43, "HISS": 1.86, "r²SCAN": 0.2}, "Marcus's_barrier_eV": {"HSE06": 0.3, "DD-r²SCAN": 0.28, "HISS": 0.21}, "absorbed_light_that_frees_the_carrier_eV": {"HSE06": 5.17, "DD-r²SCAN": 5.52, "HISS": 5.94, "r²SCAN": 3.91}, "doubts_on_the_cross_section": "The coupling was taken at a minimum beyond the stretch over which the curves follow one orbital, so it may be another orbital's.", "direct_multiphonon_cross_section_at_300_K_cm²": {"HSE06": 1.3e-21, "DD-r²SCAN": 1.8e-20, "HISS": 3.2e-20, "r²SCAN": "under 1e-24"}, "its_range_among_the_hybrids_in_decades": 1.4, "in_HSE06": {"coupling_eV_per_u½Å": 0.03, "coupling_taken_at": "Sr_Hf–v_O(+2)", "Sommerfeld_factor_at_300_K": 0.016, "coefficient_at_300_K_cm³_per_s": 9.7e-15, "cross_section_cm²": {"150 K": "under 1e-24", "450 K": 5.6e-20}, "its_activation_energy_near_300_K_eV": 0.26}}, "agreement_between_methods": {"the_level_lies": {"in the gap's lower half": "HSE06, DD-r²SCAN, HISS and r²SCAN"}, "the_lower_barrier_on_the_curves_is": {"the electron's": "HSE06, HISS and r²SCAN"}, "the_electron's_capture_is": {"inverted": "HSE06, DD-r²SCAN, HISS and r²SCAN"}, "the_hole's_capture_is": {"not inverted": "HSE06, DD-r²SCAN, HISS and r²SCAN"}, "range_of_λ_among_the_hybrids_as_percent_of_its_mean": 10}, "atoms_in_HSE06": {"orbital_that_takes_the_carrier": "By Löwdin's projections at x = 0.4 and one k-point, which can make like atoms differ, it has 43% on O1 (mostly p) and 41% on O2 (mostly p), and 1% on the half of the atoms that is furthest from the defect.", "bonds_and_near_distances_that_change_most_Å_from_+2_to_+1": ["O1–O2 1.446 → 2.197", "O1–Sr1 3.224 → 2.646", "O1–Hf2 2.583 → 2.836", "O2–Hf3 2.250 → 2.111", "O1–Zr2 2.192 → 2.072", "Zr1–O10 2.118 → 2.210", "Zr3–Sr1 3.782 → 3.820", "Hf1–Sr1 3.702 → 3.724"], "shortest_distances_between_a_vacancy's_neighbours_Å": ["Hf–Sr 3.70 → 3.72 (3.77 in the perfect crystal)", "Zr–Sr 3.78 → 3.82 (3.72 in the perfect crystal)", "Zr–Hf 3.85 → 3.84 (3.43 in the perfect crystal)"], "columns": "atom | place at x = 0, in Å from the defect's middle | move to x = 1, in Å | moments at x = 0 and 1, in μB | Bader charges likewise", "nearest_atoms": ["Sr1 | -0.24 -0.82 -1.01 | 0.02 0.01 0.06 | 0.00 0.02 | 1.61 1.61", "O1 | 0.74 0.10 1.92 | -0.23 -0.12 -0.46 | 0.00 0.47 | -0.72 -1.06", "O2 | 1.55 0.13 3.12 | 0.12 -0.07 0.20 | 0.00 0.44 | -0.76 -1.09", "O3 | -1.61 2.67 -2.20 | -0.01 0.02 -0.02 | 0.00 0.00 | -1.41 -1.41", "Zr1 | 2.43 -1.13 1.49 | -0.11 0.07 0.05 | 0.00 0.00 | 2.70 2.72", "Zr2 | -0.51 1.89 1.69 | 0.05 -0.08 -0.04 | 0.00 0.00 | 2.72 2.73", "O4 | -1.55 -2.10 0.38 | -0.02 -0.01 -0.01 | 0.00 0.00 | -1.36 -1.36", "O5 | 1.71 0.16 -1.84 | 0.01 0.01 0.00 | 0.00 0.00 | -1.37 -1.38", "O6 | -1.81 0.59 0.60 | -0.13 0.02 0.00 | 0.00 0.02 | -1.42 -1.40", "Hf1 | -2.89 1.76 -0.86 | -0.01 0.01 -0.02 | 0.00 0.00 | 2.75 2.74", "Zr3 | -0.32 1.81 -3.73 | 0.00 0.00 0.00 | 0.00 0.00 | 2.69 2.69", "O7 | -1.76 -2.09 -2.35 | 0.01 0.01 0.01 | 0.00 0.00 | -1.37 -1.38", "O8 | -1.02 0.77 3.46 | 0.03 -0.01 -0.02 | 0.00 0.00 | -1.36 -1.37", "O9 | 1.23 -2.29 0.32 | 0.00 -0.06 0.01 | 0.00 0.01 | -1.37 -1.37", "Hf2 | -0.14 -1.02 4.08 | 0.05 0.03 -0.02 | 0.00 0.00 | 2.79 2.79", "Hf3 | 2.60 1.86 4.09 | -0.02 -0.06 -0.01 | 0.00 0.01 | 2.78 2.79", "O10 | 3.89 -2.03 0.25 | -0.03 0.03 0.01 | 0.00 0.00 | -1.38 -1.38"]}, "curves_in_HSE06": {"columns": "x | Q in u½Å | the cell's energy in eV above its own minimum, of Sr_Hf–v_O(+2) | of Sr_Hf–v_O(+1). Brackets mark a point that the curve leaves out, as one charge's electrons are changing their state there or before it, and a dash one that wasn't obtained.", "points": ["-0.42 | -1.46 | 2.664 | –", "-0.33 | -1.16 | 1.450 | –", "-0.24 | -0.82 | 0.632 | –", "-0.16 | -0.55 | 0.256 | (3.940)", "0.00 | 0.00 | 0.000 | (3.622)", "0.20 | 0.70 | 0.253 | 2.216", "0.40 | 1.39 | 0.791 | 1.089", "0.60 | 2.09 | 1.378 | 0.423", "0.80 | 2.79 | 1.838 | 0.094", "1.00 | 3.48 | (2.109) | 0.000", "1.24 | 4.31 | (2.277) | 0.112", "1.56 | 5.43 | (2.486) | 0.580", "1.88 | 6.54 | – | 1.366", "2.29 | 7.97 | – | 3.095"]}, "host_crystal": {"primitive_cell_Å": ["0.0000 5.0511 0.0000", "-0.0077 0.0000 5.0781", "5.2654 0.0000 -0.0080"], "supercell_matrix": [[-2, 1, -1], [1, -2, -1], [-1, -2, 1]], "nearest_image_Å": 12.5, "means_over_directions_in_r²SCAN": {"optical_permittivity": 4.88, "static_permittivity": 23.6, "mean_longitudinal_optical_phonon_meV": 83}, "masses_of_one_band_and_valley_in_HSE06": {"electron": {"density_of_states": 1.8, "harmonic_mean": 1.8}, "hole": {"density_of_states": 2.5, "harmonic_mean": 1.7}}}, "notes_on_the_results": {"notes_with_values_in_HSE06_unless_they_name_another_method": ["At the other charge's structure Sr_Hf–v_O(+2) has a lower electronic state than the one whose values are given: by 0.83 eV in HISS (net spin 0 μB) and 0.38 eV in r²SCAN (net spin 2 μB).", "Sr_Hf–v_O(+1) is never the lowest charge (a negative U), by at least 0.30 eV: +2 and 0 are equal at 0.97 eV from the valence band's edge.", "When the search's Sr_Hf–v_O(+2), which is 0.24 eV above the lowest, was given an electron, it relaxed to a state 0.47 eV above the lowest Sr_Hf–v_O(+1), which lies on site 2 of O's 4 kinds (2 Hf and 1 Zr at a mean 2.11 Å in the crystal).", "In HSE06, DD-r²SCAN and HISS the carrier changes its orbital on the defect between the minima. The curves keep to one orbital, so barriers beyond that change are less sure.", "In r²SCAN the relaxation energy of Sr_Hf–v_O(+2) is from a calculated point that the curves leave out, where the carrier has partly spread. The extended curve passes above it, at 1.93 eV, since the spreading lowers that point and the extension can overshoot."]}, "run_times": ["HSE06 relaxation and search for lower electronic states in our DFT code, 4 runs (143 atoms): 32 to 59 s each on one H100.", "HSE06 in our DFT code: both charges' relaxations, the points of both curves, and the searches for lower electronic states (143 atoms): 280 s on one H100.", "HSE06 relaxation of the perfect supercell, and band edges in the primitive cell, in our DFT code (144 atoms): 24 s on one H200.", "HSE06 electron–phonon couplings with the band edges in our DFT code (143 atoms): 65 s on one H100.", "DD-r²SCAN in our DFT code: both charges' relaxations, the points of both curves, and the searches for lower electronic states (143 atoms): 358 s on one H100.", "DD-r²SCAN relaxation of the perfect supercell, and band edges in the primitive cell, in our DFT code (144 atoms): 24 s on one H200.", "HISS in our DFT code: both charges' relaxations, the points of both curves, and the searches for lower electronic states (143 atoms): 385 s on one H100.", "HISS relaxation of the perfect supercell, and band edges in the primitive cell, in our DFT code (144 atoms): 34 s on one H200.", "r²SCAN in our DFT code: both charges' relaxations, the points of both curves, and the searches for lower electronic states (143 atoms): 1,152 s on 32 vCPUs (AMD EPYC 9755).", "r²SCAN relaxation of the perfect supercell, and band edges in the primitive cell, in our DFT code (144 atoms): 17 s on 32 vCPUs (AMD EPYC)."]}